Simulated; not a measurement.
{"formula": "Mg2NiCuGe2", "space_group": "Ibam", "property": "plasma frequency and Fermi velocity", "method": {"name": "r²SCAN", "program": "The DFT code and BoltzTraP2 26.3.1", "known_error": "In our tests on 28 metals, its plasma frequencies missed the measured ones by 13% in the median and were mostly too high, most of all in the magnets Fe and FeSn, at 1.7 and 2.6 times the measured."}, "notes": ["BoltzTraP2 interpolated the bands from 3424 irreducible k-points. The sums over the Fermi surface are at 300 K, without spin–orbit coupling. The plasma frequency is Drude's, unscreened. All electrons are taken to have one mean free path λ, which isn't calculated. Correlations that make electrons heavier are left out."], "values": {"plasma_frequency_eV": 5.31, "rms_fermi_velocity_1e5_m_per_s": 6.51, "resistivity_times_mean_free_path_1e-16_ohm_m2": 11.8, "lowest_plasma_frequency_eV": 4.7, "highest_plasma_frequency_eV": 5.62, "resistivity_times_mean_free_path_along_best_axis_1e-16_ohm_m2": 10.2, "resistivity_times_mean_free_path_along_worst_axis_1e-16_ohm_m2": 16.3}, "structure": {"cell": {"a": 5.583, "b": 12.309, "c": 5.576}, "sites": [["Mg", "8j", 0.2463, 0.3402, 0], ["Ni", "4a", 0, 0, 0.25], ["Cu", "4b", 0.5, 0, 0.25], ["Ge", "8j", 0.2379, 0.1172, 0]], "relaxed_in": "r²SCAN", "starting_structure": "a calculated one from the Alexandria database"}, "ground_state": {"method": "r²SCAN", "program": "dft", "energy_above_hull_meV_per_atom": 21, "magnetic_order": "none"}, "notes_on_the_results": {"notes": ["The plasma frequency is 5.62 eV along a, 5.58 along c and 4.70 along b, with a root mean square of 5.31. On their own k-mesh, these sums have 0.41 states per eV and atom at the Fermi level.", "The resistivity times λ is 10.2 × 10⁻¹⁶ Ω m² along c, 10.5 along a and 16.3 along b, with a harmonic mean of 11.8."]}, "run_times": {"this_property": ["r²SCAN single point with band energies, 11 runs (12 atoms, 245 k-points): from 9 s (bands at 77 k-points) to 56 s (bands at 1,268 k-points) on 16 vCPUs (AMD EPYC), summing to 5.0 min.", "BoltzTraP2, band interpolation and Boltzmann transport, 4 runs (12 atoms): from 7 s (5 bands, 77 irreducible k-points) to 22 s (6 bands, 1,268 irreducible k-points) on 4 vCPUs (AMD EPYC), summing to 53 s.", "BoltzTraP2, band interpolation and Boltzmann transport (12 atoms, 6 bands, 3,424 irreducible k-points): 40 s on 32 vCPUs (AMD EPYC).", "Together these used 1.7 vCPU-hours."]}}